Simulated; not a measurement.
{"material": "amorphous Hf₅₇Al₂₈Si₁₅ oxide", "family": "amorphous high-κ oxides", "design": {"base": "Hf", "second": "Al", "second_percent": 28, "third": "Si", "third_percent": 15, "fourth": null, "fourth_percent": 0, "nitrogen": 0}, "nominal_atomic_percent": {"Al": 9.79, "Hf": 19.93, "O": 65.03, "Si": 5.24}, "method": "The learned potential PET-MAD-S 1.6 cooled 6 melts of about 100 atoms (starting temperature 4100 to 4400 K) at 91 to 98 K/ps, with its pressure corrected to DFT's, to 45% of their starting temperature, and then to 300 K in a few ps. r²SCAN+rVV10 then relaxed each glass's atoms and volume at 0 K. Springs kept the hot anions from pairing. So fast a quench leaves more disorder than a real glass has, and the composition may really crystallise or unmix. VASP then calculated the cells in r²SCAN+rVV10 at one k-point, without spin. A cell counts as relaxed if no force is over 0.15 eV/Å. A learned potential proposes how the ions follow a strain or a field, and directions in which it slides are pinned. That can leave one cell's modulus a fifth too high. The moduli are Voigt's averages, an upper bound. Neighbours are counted within 1.32 times the cation's usual distance to its three nearest anions, and their means are over the cations. The mean bond length averages each kind of bond's median. The formation energy is from the elements' crystals and molecules, whose runs had their own cutoff and k-meshes, with no correction. The electrons' responses are plain r²SCAN's. The spectrum is of independent electrons on a finer mesh, with the empty bands raised by HSE06's shift. Tauc's line is fitted where α is 30,000 to 200,000 per cm, and no gap is given where it ends well below the cells' lowest transitions. The index is at 633 nm, from ε∞ in a finite field, with that spectrum's dispersion.", "check_against_measurements": {"summary": "Against measurements on dense films and bulk glasses of oxides and oxynitrides, this method's mean error, and its root-mean-square error in a change, were: density 1% low and 5% (45 cases); Young's modulus 18% low and 21% (29 cases); index 1% high and 3% (34 cases); dielectric constant κ 3% low and 37% (76 cases); Tauc gap 13% low and 23% (31 cases, and 1 with no value). Over amorphous materials of all sorts, they were 1% high and 2% for 50 bond lengths, and 1% high and 13% for 53 coordination numbers. No formation energy or thermal conductivity was compared.", "properties": {"density": {"bar": "met", "least_change_taken_as_resolved": "12%"}, "Young's modulus": {"bar": "missed, with an error in a change of 21% (23% among films), against a bar of 11% and 64% for predicting no change", "least_change_taken_as_resolved": "26%"}, "refractive index": {"bar": "missed, with an error in a change of 4.1% among films, against a bar of 3.5% and 19% for predicting no change", "least_change_taken_as_resolved": "7%"}, "dielectric constant κ": {"bar": "missed, with an error in a change of 37% (45% among films), against a bar of 15% and 90% for predicting no change", "least_change_taken_as_resolved": "57%"}, "Tauc gap": {"bar": "missed, with an error in a change of 23%, against a bar of 9% and 39% for predicting no change", "least_change_taken_as_resolved": "26%"}, "mean bond length": {"bar": "missed, with an error in a change of 2.7% among films, against a bar of 2% and 22% for predicting no change", "least_change_taken_as_resolved": "4%"}, "mean coordination number": {"bar": "missed, with an error in a change of 13% (15% among films), against a bar of 10% and 69% for predicting no change", "least_change_taken_as_resolved": "17%"}}}, "density_g_per_cm3": {"mean": 6.72, "standard_error": 0.066, "cells": 6}, "youngs_modulus_gpa": {"mean": 126.402, "standard_error": 5.889, "cells": 6}, "refractive_index": {"mean": 1.878, "standard_error": 0.01, "cells": 4}, "static_dielectric_constant": {"mean": 12.827, "standard_error": 0.717, "cells": 4}, "tauc_gap_ev": {"mean": 5.76, "standard_error": 0.033, "cells": 4}, "mean_coordination": {"mean": 5.417, "standard_error": 0.073, "cells": 6}, "mean_bond_length_angstrom": {"mean": 1.985, "standard_error": 0.005, "cells": 6}, "formation_energy_ev_per_atom": {"mean": -3.445, "standard_error": 0.005, "cells": 6}, "reuss_lower_bound_on_youngs_modulus_gpa": 112.098, "neighbours": {"Al": {"O": {"number": 4.433, "median_distance_angstrom": 1.795}}, "Hf": {"O": {"number": 6.258, "median_distance_angstrom": 2.113}}, "O": {"Al": {"number": 0.679, "median_distance_angstrom": 1.795}, "Hf": {"number": 1.916, "median_distance_angstrom": 2.113}, "Si": {"number": 0.321, "median_distance_angstrom": 1.627}}, "Si": {"O": {"number": 4.065, "median_distance_angstrom": 1.627}}}, "spectrum": {"note": "Near and below the gap it includes the defect states that so fast a quench leaves.", "photon_energy_ev": [4.8, 5.3, 5.8, 6.3, 6.8, 7.3, 7.8, 8.3, 8.8], "epsilon_2": [0.0, 0.001, 0.043, 0.293, 1.017, 2.029, 3.075, 3.718, 3.868]}, "notes_on_the_results": {"remarks": ["HSE06's highest filled and lowest empty levels at Γ, which may be a defect's, lie 5.43, 5.43, 5.44, 5.34 eV apart in the cells. It puts the six levels on each side of the gap 1.13 eV further apart, on average, than r²SCAN does.", "Tauc's line is fitted to the cells' mean r²SCAN spectrum of independent electrons, raised by that much, where α is 30,000 to 200,000 cm⁻¹. α first reaches 10,000 cm⁻¹ at 5.90 eV and 100,000 cm⁻¹ at 6.65 eV.", "The cells' own indices are 1.886, 1.853, 1.874, 1.898, and those cells' mean density is 6.654 g/cm³."]}, "run_times": ["melt and quench on the learned potential PET-MAD-S 1.6 (with VASP's single points, to correct its pressure), 6 runs (100 to 103 atoms): 6,459 to 8,254 s each on 4 vCPUs (AMD EPYC).", "r²SCAN+rVV10 relaxation in VASP, 6 runs (100 to 103 atoms): 406 to 1,111 s each on 16 vCPUs (AMD EPYC, Intel Xeon).", "r²SCAN response to a field in VASP, 4 runs (100 to 103 atoms): 1,271 to 2,251 s each on 16 vCPUs (AMD EPYC).", "r²SCAN+rVV10 force constants in VASP, 4 runs (100 to 103 atoms): 333 to 848 s each on 16 vCPUs (AMD EPYC).", "r²SCAN+rVV10 elastic constants in VASP, 6 runs (100 to 103 atoms): 738 to 1,164 s each on 16 vCPUs (AMD EPYC, Intel Xeon).", "HSE06 levels in VASP, 4 runs (100 to 103 atoms): 197 to 269 s each on 16 vCPUs (AMD EPYC, Intel Xeon).", "r²SCAN optical spectrum in VASP, 4 runs (100 to 103 atoms): 559 to 1,027 s each on 16 vCPUs (AMD EPYC)."]}